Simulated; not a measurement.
{"formula": "Gd4Al4O11", "space_group": "Pm", "property": "lattice thermal conductivity", "of": {"temperature_K": 300}, "method": {"name": "the phonons' Boltzmann equation with three-phonon, four-phonon and isotope scattering but none by spins, and wave-like tunnelling between branches, on forces from r²SCAN", "program": "The DFT code, phono3py 4.13 and FourPhonon 1.3, with our own scripts for the force constants", "known_error": "In our test of r²SCAN near 300 K on 44 crystals that are bonded in three dimensions, it lay typically 13% above single crystals' measured values and 50% above polycrystals', and one in ten was off by a factor of 2. None of those was a metal or a magnet, or held hydrogen."}, "notes": ["The crystal is taken as perfectly ordered, and any mixing of its elements on one kind of site, as in a solid solution, would usually lower the conductivity, and greatly if their masses differ widely.", "The conductivity is a mean over directions, for the perfect lattice as it is at 0 K, whether or not that survives to this temperature.", "The force constants were fitted to the forces in 142 randomly displaced supercells, with Born charges found by perturbation theory with PBEsol, on the crystal as relaxed in that.", "The forces are those of the ferrimagnetic state that was calculated, at 0 K. Heat that the spins carry is left out, and so is their scattering of phonons. That scattering would lower the lattice's part, above all where the spins are disordered. In our test at 300 K, MnF₂, MnO and MnTe, and NiO and Fe₂O₃ with a U, came out at 0.7 to 1.4 times their measured conductivities, but Cr₂O₃ at 3.4 times.", "The strongest bonds set the cubic forces' share, which says little of a loosely held atom.", "The carriers' medians are weighted by the heat that each mode carries, and that of the free path needn't be the product of the other two. These medians follow whichever modes still carry the heat, so more scattering can raise them.", "Branches are counted from the lowest at each wavevector.", "The phonons' mesh has 405 wavevectors, and a listed mode's share of the heat is that of all its equivalent wavevectors together. The modes nearest Γ also stand for the longer waves that the mesh misses, so their shares, and those of the lowest frequencies, depend on the mesh.", "Tunnelling between branches is in the conductivity, and is left out of the shares of the heat and of the medians.", "An element's sites are numbered in the order in which the structure lists them.", "The heat capacity and the diffusivity too are the vibrations' alone.", "Wavevectors q are in the reciprocal axes of the conventional cell.", "The remaining notes are on the crystal's structure and ground state.", "The gap in r²SCAN is typically 20 to 30% too narrow, by our tests.", "r²SCAN can choose the wrong magnetic order, or give one to a crystal that really has none."], "structure": {"cell": {"a": 5.243, "b": 7.415, "c": 5.298, "beta": 90.17}, "sites": [["Gd", "1a", 0, 0, 0], ["Gd", "1a", 0.4848, 0, 0.5013], ["Gd", "1b", 0.4994, 0.5, 0.5746], ["Gd", "1b", 0.9855, 0.5, 0.0781], ["Al", "2c", 0.4931, 0.2511, 0.0383], ["Al", "2c", 0.9919, 0.2515, 0.5392], ["O", "1a", 0.5633, 0, 0.0547], ["O", "1a", 0.9211, 0, 0.5516], ["O", "1b", 0.422, 0.5, 0.0233], ["O", "2c", 0.2094, 0.2144, 0.2553], ["O", "2c", 0.2766, 0.2126, 0.7536], ["O", "2c", 0.7098, 0.2891, 0.3228], ["O", "2c", 0.7767, 0.2862, 0.823]], "relaxed_in": "r²SCAN", "starting_structure": "a calculated one from the Open Quantum Materials Database"}, "values": {"conductivity_W_per_m_K": 7.2, "conductivity_by_axis_W_per_m_K": {"a": 8.1, "b": 7.0, "c": 6.6}, "isotopically_pure_conductivity_W_per_m_K": 7.3, "conductivity_in_100_nm_grains_W_per_m_K": 4.3, "conductivity_by_axis_within_one_100_nm_grain_W_per_m_K": {"a": 4.6, "b": 4.2, "c": 4.2}, "frequency_below_which_heat_is_carried_in_100_nm_grains_cm-1": {"50%": 74, "90%": 427}, "percent_of_heat_by_the_lowest_three_branches_in_100_nm_grains": 64, "lattice_thermal_diffusivity_mm2_per_s": 2.5, "isochoric_heat_capacity_MJ_per_m3_K": 2.86, "heat_carriers": {"median_free_path_nm": 86, "median_speed_km_per_s": 3.2, "median_lifetime_ps": 23, "percent_of_heat_capacity_that_carries_half_the_heat": 0.37}, "frequency_below_which_heat_is_carried_cm-1": {"50%": 61, "90%": 294}, "percent_of_heat_by_frequency_cm-1": {"0 to 50": 40, "50 to 100": 41, "100 to 150": 4, "150 to 200": 0, "200 to 250": 2, "250 to 300": 4, "300 to 350": 2, "350 to 400": 1, "400 to 450": 2, "over 450": 5}, "percent_of_heat_by_branch": {"1": 23, "2": 31, "3": 25, "4": 1, "5": 1, "6": 1, "7 to 57": 18}, "modes_that_carry_the_most_heat": [{"branch": 3, "at": "q = (1/9, 0, 0)", "equivalent_wavevectors": 2, "frequency_cm-1": 49, "speed_km_per_s": 6.5, "lifetime_ps": 62, "percent_of_heat": 6.5}, {"branch": 3, "at": "q = (1/9, 1/5, 0)", "equivalent_wavevectors": 4, "frequency_cm-1": 74, "speed_km_per_s": 5.5, "lifetime_ps": 23, "percent_of_heat": 3.5}, {"branch": 2, "at": "q = (0, 0, 1/9)", "equivalent_wavevectors": 2, "frequency_cm-1": 29, "speed_km_per_s": 4.0, "lifetime_ps": 85, "percent_of_heat": 3.4}, {"branch": 3, "at": "q = (0, 1/5, 0)", "equivalent_wavevectors": 2, "frequency_cm-1": 55, "speed_km_per_s": 5.6, "lifetime_ps": 31, "percent_of_heat": 3.3}, {"branch": 2, "at": "q = (1/9, 0, 0)", "equivalent_wavevectors": 2, "frequency_cm-1": 29, "speed_km_per_s": 4.0, "lifetime_ps": 62, "percent_of_heat": 2.5}, {"branch": 1, "at": "q = (0, 1/5, 0)", "equivalent_wavevectors": 2, "frequency_cm-1": 37, "speed_km_per_s": 3.8, "lifetime_ps": 48, "percent_of_heat": 2.4}, {"branch": 2, "at": "q = (0, 1/5, 0)", "equivalent_wavevectors": 2, "frequency_cm-1": 38, "speed_km_per_s": 3.8, "lifetime_ps": 44, "percent_of_heat": 2.2}, {"branch": 3, "at": "q = (0, 0, 1/9)", "equivalent_wavevectors": 2, "frequency_cm-1": 41, "speed_km_per_s": 5.1, "lifetime_ps": 34, "percent_of_heat": 2.2}], "heat_capacity_weighted_anharmonic_linewidth_percent_of_frequency": 2.0, "cubic_forces_at_classical_thermal_displacements_percent_of_harmonic": 12, "four_phonon_percent_of_heat_carrying_phonons_scattering": 5, "tunnelling_percent_of_conductivity": 10}, "ground_state": {"method": "r²SCAN", "program": "dft", "energy_above_hull_meV_per_atom": 75, "magnetic_order": "ferrimagnetic"}, "notes_on_the_results": {"notes": ["The conductivity would be 5% higher without four-phonon scattering, and unchanged in the relaxation-time approximation.", "Our own correction for the longest sound waves, which phono3py's mesh samples poorly, gives 17% of the conductivity.", "The grains' walls are taken to scatter every phonon. The conductivity in grains includes 0.69 W/(m K) of tunnelling, which was calculated again with the walls' scattering added to the modes' widths. The values by axis within one grain include tunnelling.", "Tunnelling isn't calculated again for the mean values without four-phonon scattering and with one isotope of each element, but is held at 0.69 W/(m K).", "By the fitted force constants, the lowest optical mode at Γ is 89 cm⁻¹, moving the atoms mostly along c, with 94% of its kinetic energy on Gd (28% on Gd4 and 23% on Gd2); and the lowest mode of the waves that double the cell, at q = (1/2, 0, 1/2), is 72 cm⁻¹, with 92% of its kinetic energy on Gd (48% on Gd3 and 29% on Gd2). A mode can be low because its atoms are heavy, so these shares needn't show which atom is held most loosely.", "A separate calculation of its harmonic spectrum, by frozen waves, found no imaginary mode at its own wavevectors.", "The remaining notes are on the crystal's structure and ground state.", "Its opposed Gd moments are equal, as in an antiferromagnet, and it counts as ferrimagnetic only because no symmetry relates their sites."]}, "run_times": {"this_property": ["Drawing of randomly displaced supercells: 4 s on 4 vCPUs (Intel Xeon).", "r²SCAN single point, 146 runs (spin-polarised): from 22 s (57 atoms, 9 k-points) to 2.3 min (95 atoms, 18 k-points) on 16 vCPUs (AMD EPYC), summing to 2.0 h.", "PBEsol single point (19 atoms, 54 k-points, spin-polarised): 28 s on 4 vCPUs (AMD EPYC).", "PBEsol single point, 2 runs (19 atoms, spin-polarised): 21 s (192 k-points) and 24 s (200 k-points) on 16 vCPUs (AMD EPYC).", "PBEsol relaxation (19 atoms, 96 k-points, spin-polarised, 5 steps): 20 s on 16 vCPUs (AMD EPYC).", "PBEsol single point with band energies, 2 runs (19 atoms, 200 k-points, spin-polarised): 25 s (bands at 31 k-points) and 62 s (bands at 189 k-points) on 16 vCPUs (AMD EPYC).", "PBEsol DFPT permittivity and Born charges with their ground state (19 atoms, 200 k-points, 1,440-point k-mesh for the field's response in a reduced basis, spin-polarised): 9.2 min on 32 vCPUs (AMD EPYC).", "phono3py and FourPhonon, phonon Boltzmann transport with three-phonon scattering and randomly sampled four-phonon processes, after a fit of force constants to given forces (19 atoms, 405 three-phonon q-points): 19 min on 16 vCPUs (AMD EPYC).", "Together these used 43 vCPU-hours."]}}